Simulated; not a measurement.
{"formula": "Al2S3", "space_group": "I4_1/amd", "property": "point defect", "of": {"defect": "Al on S's site", "site": ["S", "16h", 0, 0.0192, 0.4131]}, "method": {"name": "HSE06 supercell at one k-point, with the atoms held where r²SCAN left them after a search in PBEsol, and corrected for its size", "program": "VASP 6.6.1, with our DFT code for the band gap and the permittivities, and pydefect 0.10.1 for the correction"}, "notes": ["The remaining notes are on the crystal's structure and ground state.", "The gap in r²SCAN is typically 20 to 30% too narrow, by our tests."], "caution": "Some of these results are doubtful; see the notes after them.", "values": {"host_band_gap_eV": 2.59, "stable_charges": [3, 1, -1], "further_charges_may_be_stable": true, "transition_levels": [{"charges": "+3/+1", "above_valence_band_eV": 1.45, "below_conduction_band_eV": 1.14}, {"charges": "+1/-1", "above_valence_band_eV": 2.47, "below_conduction_band_eV": 0.12}]}, "structure": {"origin_choice": 2, "cell": {"a": 7.049, "c": 29.966}, "sites": [["Al", "8c", 0, 0, 0], ["Al", "8e", 0, 0.25, 0.2047], ["Al", "16h", 0, 0.0204, 0.6683], ["S", "16h", 0, 0.0072, 0.7496], ["S", "16h", 0, 0.013, 0.078], ["S", "16h", 0, 0.0192, 0.4131]], "relaxed_in": "r²SCAN", "starting_structure": "a calculated one from the Materials Project"}, "ground_state": {"method": "r²SCAN", "program": "our DFT code", "energy_above_hull_meV_per_atom": 0, "magnetic_order": "none"}, "notes_on_the_results": {"notes": ["Charges from +3 to −3 were calculated, in a supercell of 80 atoms whose images lie 10.0 Å apart. There, at one mean-value k-point, away from Γ, VASP relaxed 27 defect structures with PBEsol, and then, with r²SCAN, the best at each charge that the defect held. A relaxation stops, often at its first step in the second functional, once it is predicted to gain under 4 meV more in the first or 8 meV in the second, and that gain is counted. One that runs out of steps may have up to 50 meV left. The size correction (after Kumagai and Oba) uses a static permittivity of 10.2 to 10.7 by axis. Of three sites it is on the one that is lowest at a charge of −3, by 0.17 and 0.31 eV in PBEsol. Its other charges were started only there, and on another site its levels may differ.", "VASP then ran HSE06 on five of the defect's structures and on the perfect cell, with the atoms held. Those are the states that were stable in r²SCAN or might become so, and the hybrid hasn't tested any other charge. The valence-band top is the perfect cell's highest level, moved by r²SCAN's step from its k-point to the true top, and the gap of 2.6 eV is HSE06's by our DFT code.", "As the Fermi level rises through the gap, the defect's charge seems to go from +3 to +1, then −1. (+3/+1) lies 1.45 eV above the valence-band top and 1.14 eV below the conduction-band bottom. It takes more than one electron at once, but there the charge +2 lies 0.07 eV higher, so near that a negative U isn't shown. (+1/−1) lies 2.47 eV above the valence-band top and 0.12 eV below the conduction-band bottom. It takes more than one electron at once, but there the charge 0 lies 0.07 eV higher by a hydrogen-like estimate, so near that a negative U isn't shown.", "Counting from the valence-band top, the study from r²SCAN's energies, in the same gap, has (+3/+1) at 1.51 eV; (+1/−1) at 2.50 eV.", "At a charge of −1, with two unpaired electrons and 54% of the atoms' spin on four Al, it has 4 Al at 2.42 to 2.60 Å, where S had 4 Al at 2.27 to 2.51 Å. At a charge of +1, it has 3 S at 2.26 to 2.34 Å and 1 Al at 2.54 Å, where S had 4 Al at 2.27 to 2.51 Å (of which 3 Al are now 3.67 to 4.64 Å away), and lies 2.9 Å off the site, and one Al atom has moved 0.8 Å towards the defect's site. At a charge of +3, it has 3 S at 2.23 to 2.35 Å and 1 Al at 2.59 Å, where S had 4 Al at 2.27 to 2.51 Å (of which 3 Al are now 3.52 to 4.54 Å away), and lies 2.7 Å off the site.", "No charge more positive than +3 was calculated, though it may reach one, so a level may be missing. Each charge's spin was chosen at a k-point that splits degenerate levels, and in PBEsol unless another came close there, so a higher one may be the true one. At a charge of +1 and +3 it has moved so far that it is really an interstitial beside a vacancy. Only the nearest neighbours are listed, so longer bonds may be left out.", "The study in r²SCAN has these doubts, which the hybrid hasn't tested. A separate search, for the crystal's doping limits, found this defect lower, with a formation energy at the valence-band top of −4.70 eV at a charge of +5, −3.59 eV at +4 and −3.20 eV at +3, though perhaps on another site. So a stable charge or a level may be missing or wrong here.", "HSE06 often makes so wide a gap too narrow, by a few tenths of an eV or, in the widest, by over 2 eV, so levels may lie further from one edge or both than is given, and one just inside the true gap may be missed."], "on_the_method": {"known_error": "This sort of defect wasn't checked systematically, but donors' levels deeper than 0.1 eV were 0.3 eV from measured ones on average, and anion vacancies' 0.5 eV."}}, "run_times": {"this_property": ["Our DFT code, r²SCAN single point (40 atoms, 25 k-points): 17 s on 4 vCPUs (AMD EPYC).", "Our DFT code, HSE06 single point with band energies (40 atoms, 25 k-points, bands at 1 k-point): 2.5 min on 32 vCPUs (AMD EPYC).", "Our DFT code, r²SCAN single point with band energies (40 atoms, 25 k-points, bands at 4 k-points): 9 s on 16 vCPUs (AMD EPYC).", "Our DFT code, r²SCAN DFPT Γ-point phonons, permittivity and Born charges with their ground state (40 atoms, 25 k-points, further k-points of its own for the field's response): 2.0 min on 16 vCPUs (AMD EPYC).", "pydefect, finite-size charge corrections, 36 runs: 2 to 4 s each on 4 vCPUs, summing to 87 s.", "Its runs, timed or not, include those on the perfect crystal, and the semilocal search for the defect's structures."]}}